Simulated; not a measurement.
{"series": "Permittivity and gap: perovskite BaTiO₃, as a (hkl) film clamped to the lattice of SrRuO₃", "what_changes": "the film's plane", "about": "These values are gathered from the members' own records, and the series may have further members that aren't given here. A pair of members is compared in the methods that have both. The methods disagree on it if two put it in opposite orders, each by more than any stated margin, and it's otherwise too close to tell if one is within that margin. Signs are counted likewise. A percentage is null where the mean size is within the margin. Agreement between methods doesn't show that they're right.", "quantities": [{"quantity": "1000 over the static permittivity normal to the film", "methods_and_checks": ["DFT in VASP at 0 K, in small ordered cells, from structures that the learned potential PET-MAD proposed. Each functional has its own relaxations. A ferroelectric cell's permittivity is that of one frozen domain. So a dopant or strain that makes it more polar can lower it here, and yet raise it at room temperature, by bringing the Curie point nearer. No such permittivity has a check against measurements. Of the checks against measurements that bear on such cells, r²SCAN+rVV10 passed 2 and missed 3, as the members' records say."], "members": [{"member": "(001)", "note": "By formal charges, its ions' shifts give a polarisation in µC/cm² of 27.6 in r²SCAN+rVV10, 27.1 in PBEsol and 23.4 in the LDA. Its own record lists a doubt.", "r²SCAN+rVV10": 49.7, "PBEsol": 44.1, "LDA": 38.3}, {"member": "(110)", "note": "By formal charges, its ions' shifts give a polarisation in µC/cm² of 20.8 in r²SCAN+rVV10, 20.4 in PBEsol and 15.6 in the LDA. Its own record lists a doubt.", "r²SCAN+rVV10": 28.0, "PBEsol": 24.3, "LDA": 15.4}, {"member": "(111)", "note": "By formal charges, its ions' shifts give a polarisation in µC/cm² of 18.8 in r²SCAN+rVV10, 18.2 in PBEsol and 11.4 in the LDA. Its own record lists a doubt.", "r²SCAN+rVV10": 20.1, "PBEsol": 16.8, "LDA": 6.9}], "agreement": {"margin": 0.5, "all methods": {"on_each_member's_sign": {"agree": 3, "disagree": 0}, "on_each_pair's_order": {"agree": 3, "disagree": 0}}, "PBEsol against r²SCAN+rVV10": {"on_each_member's_sign": {"agree": 3, "disagree": 0}, "on_each_pair's_order": {"agree": 3, "disagree": 0}, "mean_difference": -4.2, "mean_absolute_difference_as_percent_of_the_mean_size": 12.9, "mean_absolute_difference_in_changes_between_members_as_percent_of_their_mean_size": 7.8}, "LDA against r²SCAN+rVV10": {"on_each_member's_sign": {"agree": 3, "disagree": 0}, "on_each_pair's_order": {"agree": 3, "disagree": 0}, "mean_difference": -12.4, "mean_absolute_difference_as_percent_of_the_mean_size": 38.0, "mean_absolute_difference_in_changes_between_members_as_percent_of_their_mean_size": 6.1}}}, {"quantity": "1000 over the mean static permittivity", "methods_and_checks": ["DFT in VASP at 0 K, in small ordered cells, from structures that the learned potential PET-MAD proposed. Each functional has its own relaxations. A ferroelectric cell's permittivity is that of one frozen domain. So a dopant or strain that makes it more polar can lower it here, and yet raise it at room temperature, by bringing the Curie point nearer. No such permittivity has a check against measurements. Of the checks against measurements that bear on such cells, r²SCAN+rVV10 passed 2 and missed 3, as the members' records say."], "members": [{"member": "(001)", "note": "By formal charges, its ions' shifts give a polarisation in µC/cm² of 27.6 in r²SCAN+rVV10, 27.1 in PBEsol and 23.4 in the LDA. Its own record lists a doubt.", "r²SCAN+rVV10": 9.0, "PBEsol": 8.4, "LDA": 12.4}, {"member": "(110)", "note": "By formal charges, its ions' shifts give a polarisation in µC/cm² of 20.8 in r²SCAN+rVV10, 20.4 in PBEsol and 15.6 in the LDA. Its own record lists a doubt.", "r²SCAN+rVV10": 12.5, "PBEsol": 11.4, "LDA": 11.4}, {"member": "(111)", "note": "By formal charges, its ions' shifts give a polarisation in µC/cm² of 18.8 in r²SCAN+rVV10, 18.2 in PBEsol and 11.4 in the LDA. Its own record lists a doubt.", "r²SCAN+rVV10": 15.1, "PBEsol": 13.0, "LDA": 6.2}], "agreement": {"margin": 0.4, "all methods": {"on_each_member's_sign": {"agree": 3, "disagree": 0}, "on_each_pair's_order": {"agree": 0, "disagree": 3}}, "PBEsol against r²SCAN+rVV10": {"on_each_member's_sign": {"agree": 3, "disagree": 0}, "on_each_pair's_order": {"agree": 3, "disagree": 0}, "mean_difference": -1.27, "mean_absolute_difference_as_percent_of_the_mean_size": 10.4, "mean_absolute_difference_in_changes_between_members_as_percent_of_their_mean_size": 24.6}, "LDA against r²SCAN+rVV10": {"on_each_member's_sign": {"agree": 3, "disagree": 0}, "on_each_pair's_order": {"agree": 0, "disagree": 3}, "mean_difference": -2.2, "mean_absolute_difference_as_percent_of_the_mean_size": 36.6, "mean_absolute_difference_in_changes_between_members_as_percent_of_their_mean_size": 201.6}}}, {"quantity": "the permittivity between fields of ±1 MV/cm normal to the film", "methods_and_checks": ["DFT in VASP at 0 K, in small ordered cells, from structures that the learned potential PET-MAD proposed. Each functional has its own relaxations. Of the checks against measurements that bear on such cells, r²SCAN+rVV10 passed none and missed 1, as the members' records say."], "members": [{"member": "(001)", "note": "Its own record lists a doubt.", "r²SCAN+rVV10": 20.1, "PBEsol": 22.4, "LDA": 26.1}, {"member": "(110)", "note": "Its own record lists a doubt.", "r²SCAN+rVV10": 35.8, "PBEsol": 41.7, "LDA": 77.3}, {"member": "(111)", "note": "The field switches it in the LDA. Its own record lists a doubt.", "r²SCAN+rVV10": 51.5, "PBEsol": 64.0, "LDA": 317.0}], "agreement": {"margin": 1.5, "all methods": {"on_each_member's_sign": {"agree": 3, "disagree": 0}, "on_each_pair's_order": {"agree": 3, "disagree": 0}}, "PBEsol against r²SCAN+rVV10": {"on_each_member's_sign": {"agree": 3, "disagree": 0}, "on_each_pair's_order": {"agree": 3, "disagree": 0}, "mean_difference": 6.9, "mean_absolute_difference_as_percent_of_the_mean_size": 19.3, "mean_absolute_difference_in_changes_between_members_as_percent_of_their_mean_size": 32.5}, "LDA against r²SCAN+rVV10": {"on_each_member's_sign": {"agree": 3, "disagree": 0}, "on_each_pair's_order": {"agree": 3, "disagree": 0}, "mean_difference": 104.0, "mean_absolute_difference_as_percent_of_the_mean_size": 291.4, "mean_absolute_difference_in_changes_between_members_as_percent_of_their_mean_size": 826.4}}}, {"quantity": "the gap, in eV", "methods_and_checks": ["DFT in VASP at 0 K, in small ordered cells, from structures that the learned potential PET-MAD proposed. Each functional has its own relaxations, but for the hybrids and any G₀W₀, which are on the r²SCAN+rVV10 structures. Of the checks against measurements that bear on such cells, HSE06 passed 1 and missed none, as the members' records say."], "members": [{"member": "(001)", "note": "Its own record lists a doubt.", "r²SCAN+rVV10": 2.27, "PBEsol": 1.87, "LDA": 1.86, "HSE06": 3.39, "dielectric-dependent hybrid": 3.37}, {"member": "(110)", "note": "Its own record lists a doubt.", "r²SCAN+rVV10": 2.44, "PBEsol": 2.03, "LDA": 1.91, "HSE06": 3.55, "dielectric-dependent hybrid": 3.5}, {"member": "(111)", "note": "Its own record lists a doubt.", "r²SCAN+rVV10": 2.55, "PBEsol": 2.12, "LDA": 1.92, "HSE06": 3.65, "dielectric-dependent hybrid": 3.59, "G₀W₀": 4.08}], "agreement": {"margin": 0.02, "all methods": {"on_each_member's_sign": {"agree": 3, "disagree": 0}, "on_each_pair's_order": {"agree": 2, "disagree": 0, "too_close_to_tell": 1}}, "PBEsol against r²SCAN+rVV10": {"on_each_member's_sign": {"agree": 3, "disagree": 0}, "on_each_pair's_order": {"agree": 3, "disagree": 0}, "mean_difference": -0.413, "mean_absolute_difference_as_percent_of_the_mean_size": 17.1, "mean_absolute_difference_in_changes_between_members_as_percent_of_their_mean_size": 10.7}, "LDA against r²SCAN+rVV10": {"on_each_member's_sign": {"agree": 3, "disagree": 0}, "on_each_pair's_order": {"agree": 2, "disagree": 0, "too_close_to_tell": 1}, "mean_difference": -0.523, "mean_absolute_difference_as_percent_of_the_mean_size": 21.6, "mean_absolute_difference_in_changes_between_members_as_percent_of_their_mean_size": 78.6}, "HSE06 against r²SCAN+rVV10": {"on_each_member's_sign": {"agree": 3, "disagree": 0}, "on_each_pair's_order": {"agree": 3, "disagree": 0}, "mean_difference": 1.11, "mean_absolute_difference_as_percent_of_the_mean_size": 45.9, "mean_absolute_difference_in_changes_between_members_as_percent_of_their_mean_size": 7.1}, "dielectric-dependent hybrid against r²SCAN+rVV10": {"on_each_member's_sign": {"agree": 3, "disagree": 0}, "on_each_pair's_order": {"agree": 3, "disagree": 0}, "mean_difference": 1.07, "mean_absolute_difference_as_percent_of_the_mean_size": 44.1, "mean_absolute_difference_in_changes_between_members_as_percent_of_their_mean_size": 21.4}}}]}